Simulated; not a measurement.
{"formula": "Mo13Cr3", "space_group": "Amm2", "property": "plasma frequency and Fermi velocity", "method": {"name": "r²SCAN", "program": "The DFT code and BoltzTraP2 26.3.1", "known_error": "In our tests on 28 metals, its plasma frequencies missed the measured ones by 13% in the median and were mostly too high, most of all in the magnets Fe and FeSn, at 1.7 and 2.6 times the measured."}, "notes": ["These are the figures of the magnetic order that is given, and can change much with that order.", "The remaining notes are on the crystal's structure and ground state.", "r²SCAN puts the magnetic metals Cr, Fe and Co too low in energy beside many of their compounds, so one that has been made can seem unstable, most of all where that element is among its competing phases.", "r²SCAN can give a metal moments that are too large, or that the real one lacks, and can choose the wrong order."], "caution": "Some of these results are doubtful; see the notes after them.", "structure": {"cell": {"a": 6.235, "b": 8.806, "c": 8.809}, "sites": [["Mo", "2a", 0, 0, -0.0013], ["Mo", "2a", 0, 0, 0.4971], ["Mo", "2b", 0.5, 0, 0], ["Mo", "4c", 0.2503, 0, 0.7483], ["Mo", "4d", 0, 0.2477, 0.2478], ["Mo", "4e", 0.5, 0.2486, 0.2485], ["Mo", "8f", 0.2501, 0.2496, 0.4984], ["Cr", "2b", 0.5, 0, 0.495], ["Cr", "4c", 0.2507, 0, 0.2485]], "relaxed_in": "r²SCAN", "starting_structure": "a calculated one from the Alexandria database"}, "values": {"plasma_frequency_eV": null, "rms_fermi_velocity_1e5_m_per_s": null, "resistivity_times_mean_free_path_1e-16_ohm_m2": null, "spin_polarisation_of_current_percent": null}, "ground_state": {"method": "r²SCAN", "program": "dft", "energy_above_hull_meV_per_atom": 88, "magnetic_order": "ferrimagnetic"}, "notes_on_the_results": {"notes": ["The sums over the Fermi surface are at 300 K, without spin–orbit coupling. The plasma frequency is Drude's, unscreened. All electrons are taken to have one mean free path λ, which isn't calculated. Correlations that make electrons heavier are left out. The figures below failed a check, so they are only a guide, and aren't given as values.", "The plasma frequency is 4.06 eV along a, 4.03 along c and 3.94 along b, with a root mean square of 4.01. The root-mean-square velocity is 4.90 × 10⁵ m/s.", "The resistivity times λ is 16.3 × 10⁻¹⁶ Ω m² along a, 16.4 along c and 16.9 along b, with a harmonic mean of 16.5.", "The mean plasma frequency is 2.95 eV for the majority spin and 2.72 eV for the minority spin, which add in squares. In these sums the two spins have 0.19 and 0.19 states per eV and atom, with root-mean-square velocities of 5.11 and 4.70 × 10⁵ m/s. With one relaxation time, the current's spin polarisation is 8%, in favour of the majority spin.", "These figures fail our check of the slopes at some points, where the interpolated ones are about 9% too shallow."]}, "run_times": {"this_property": ["r²SCAN single point with band energies, 74 runs (16 atoms, 360 k-points, spin-polarised): from 36 s (bands at 63 k-points) to 4.2 min (bands at 385 k-points) on 16 vCPUs, summing to 3.1 h.", "BoltzTraP2, band interpolation and Boltzmann transport, 5 runs (16 atoms): from 5 s (23 bands, 63 irreducible k-points) to 51 s (24 bands, 2,538 irreducible k-points) on 4 vCPUs (AMD EPYC), summing to 84 s.", "BoltzTraP2, band interpolation and Boltzmann transport, 2 runs (16 atoms, 24 bands): 2.2 min (6,945 irreducible k-points) and 13 min (14,383 irreducible k-points) on 32 vCPUs.", "Together these used 57 vCPU-hours."]}}